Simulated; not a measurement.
{"formula": "Si2CN4", "space_group": "Aea2", "property": "a dopant's or impurity's charge states, levels and formation energy", "of": {"defect": "Cr on C's site"}, "series": ["Guests on C's site in Si2CN4 (Aea2)", "Cr on C's site in different crystals"], "results": {"r²SCAN": {"method": {"name": "r²SCAN supercell at one k-point, searched from several starting structures in PBEsol, corrected for its size, and set against HSE06's band edges, with the energies of the states that are stable or nearly so from a larger supercell of 168 atoms", "program": "VASP 6.6.1 for the supercells and the alignment of the band edges, and our DFT code for the host's permittivities, gap in HSE06 and competing phases, with our own scripts for the search, the relaxations and the size correction", "known_error": "As it's run here, against 45 measured levels of 3d metals on a site (19 in Si or Ge), this method was 0.21 eV off on average, or 17% of the gap (101% at worst), and mostly too high, where guessing mid-gap is 24% off. Any that it didn't find in the gap (8) count as at its edge. That missed our pass mark, since it often mistook the change from one guest to another. As it's run here, 30 levels of 3d metals were 0.19 eV from measured ones on average, or 22% of their mean depth, and mostly too high. Any that it didn't find in the gap (1) count as at its edge. The tests of the method as it's run here weren't blind: the calculation, and our rules for which values count, were refined after results on those cases had been seen, though nothing was fitted to them. With earlier builds and no larger supercell, a blind test passed our mark on 28 levels of Ti to Cu, nearly all in tetrahedral semiconductors, whose depths were 0.18 eV from measured ones on average (21% of the mean depth), though both in gaps of over 3.5 eV were 0.8 eV too high. Formation energies were checked only for 8 interstitial 3d metals in Si, and were 0.43 eV (16%) from measured ones on average, and mostly too low.", "formation_energies": "They are VASP's, all raised by 0.03 eV, which is our DFT code's difference from it on single points at a charge of 0, each with its own elements. That is because VASP's PAW files here are lighter."}, "values": {"host_band_gap_in_HSE06_eV": 5.77, "stable_charges": [2, 1, 0, -1, -2, -3], "transition_levels": [{"charges": "+2/+1", "above_valence_band_eV": 0.58, "below_conduction_band_eV": 5.19}, {"charges": "+1/0", "above_valence_band_eV": 2.01, "below_conduction_band_eV": 3.76}, {"charges": "0/-1", "above_valence_band_eV": 3.67, "below_conduction_band_eV": 2.1}, {"charges": "-1/-2", "above_valence_band_eV": 4.2, "below_conduction_band_eV": 1.58}, {"charges": "-2/-3", "above_valence_band_eV": 5.2, "below_conduction_band_eV": 0.57}], "formation_energy_with_fermi_level_at_valence_band_top_eV": {"+2": 1.5, "+1": 2.08, "0": 4.09, "-1": 7.76, "-2": 11.96, "-3": 17.16, "-4": 23.17}, "formation_energy_with_fermi_level_in_mid_gap_eV": 4.09, "growth_for_these_energies": {"chemical_potentials_from_elements_at_0_K_eV": {"Cr": -1.75, "C": 0.0}, "in_equilibrium_with": ["the phases into which the crystal would decompose, in its place", "elemental C", "solid CrN from the Materials Project"]}, "unpaired_electrons": {"+2": 0, "+1": 1, "0": 2, "-1": null, "-2": 2, "-3": 1}, "capture_of_a_carrier": {"charge_before": -1, "captures": "hole", "zero_phonon_line_eV": 3.67, "relaxation_energy_eV": 1.83, "mean_phonon_energy_meV": 68, "huang_rhys_factor": 26.8, "classical_barrier_to_nonradiative_capture_eV": 0.46, "emission_peak_if_radiative_eV": 1.84, "emission_width_at_300_K_eV": 0.89}}, "bader_charges": {"method": "Bader's partition of r²SCAN's density in our DFT code, on VASP's structures and spins, in units of e. They are usually much smaller than formal charges.", "by_the_cell's_charge": {"+2": {"guest": 1.82, "atom_that_it_replaces": 1.94, "nearest_neighbours": [{"element": "N", "count": 2, "mean_charge": -1.17, "in_the_perfect_crystal": -1.81}]}, "+1": {"guest": 1.75, "atom_that_it_replaces": 1.94, "nearest_neighbours": [{"element": "N", "count": 2, "mean_charge": -1.38, "in_the_perfect_crystal": -1.81}]}, "0": {"guest": 1.58, "atom_that_it_replaces": 1.94, "nearest_neighbours": [{"element": "N", "count": 2, "mean_charge": -1.61, "in_the_perfect_crystal": -1.81}]}, "−1": {"guest": 1.61, "atom_that_it_replaces": 1.94, "nearest_neighbours": [{"element": "C", "count": 1, "mean_charge": 1.11, "in_the_perfect_crystal": 1.94}, {"element": "N", "count": 2, "mean_charge": -1.61, "in_the_perfect_crystal": -1.81}]}, "−2": {"guest": 1.53, "atom_that_it_replaces": 1.94, "nearest_neighbours": [{"element": "C", "count": 1, "mean_charge": 0.98, "in_the_perfect_crystal": 1.94}, {"element": "N", "count": 2, "mean_charge": -1.78, "in_the_perfect_crystal": -1.81}]}, "−3": {"guest": 1.62, "atom_that_it_replaces": 1.94, "nearest_neighbours": [{"element": "N", "count": 2, "mean_charge": -1.69, "in_the_perfect_crystal": -1.81}]}}}, "second_code": {"method": "Our DFT code repeated the stable states in r²SCAN as single points on VASP's structures and spins, with its own PAW files and its own energies of the elements. It then searched each for a lower electronic state, with the spin free and the atoms held. The structures, the band edges, any change in a larger supercell and any hydrogen-like estimate are taken from the first calculation, so those aren't checked.", "levels_above_valence_band": {"(+2/+1)": {"VASP_eV": 0.58, "dft_eV": 0.6, "difference_as_percent_of_the_gap": 0.3}, "(+1/0)": {"VASP_eV": 2.01, "dft_eV": 2.03, "difference_as_percent_of_the_gap": 0.3}, "(0/−1)": {"VASP_eV": 3.67, "dft_eV": 3.71, "difference_as_percent_of_the_gap": 0.7}, "(−1/−2)": {"VASP_eV": 4.2, "dft_eV": 4.17, "difference_as_percent_of_the_gap": -0.5}, "(−2/−3)": {"VASP_eV": 5.2, "dft_eV": 5.22, "difference_as_percent_of_the_gap": 0.3}}, "formation_energy_from_the_elements_in_mid_gap": {"VASP_eV": 2.31, "dft_eV": 2.35, "difference_as_percent": 1.4}, "search_by_charge": {"+2": "It found no state more than 0.05 eV lower.", "+1": "It found no state more than 0.05 eV lower.", "0": "It found no state more than 0.05 eV lower.", "−1": "It found no state more than 0.05 eV lower.", "−2": "It found no state more than 0.05 eV lower.", "−3": "It found no state more than 0.05 eV lower."}}, "g0w0": {"method": "Our DFT code ran G₀W₀ from r²SCAN, without spin–orbit coupling, on the host's own cell, with a k-mesh of 3×3×3, and on the defect's closed shells, with the supercell's 84 sites and one k-point. A closed shell's quasiparticle gives the level with the atoms held, and our own code corrects that for the cell's size, taking its charge as a point. VASP's energy of the relaxation that follows is added where an electron leaves, and subtracted where one arrives. A level that takes several electrons at once is the mean of its steps. These levels weren't converged in the cell's size or checked against measurements, and a d or f level can depend strongly on the functional from which G₀W₀ starts.", "host's_gap_eV": 7.07, "levels": {"(+2/+1)": {"r²SCAN's_level_as_percent_of_HSE06's_gap": 10, "G₀W₀'s_level_above_its_valence_band_eV": 1.0, "as_percent_of_its_gap": 14, "steps": [{"from_charge": 2, "to_charge": 1, "G₀W₀'s_level_with_the_atoms_held_eV": 1.7, "r²SCAN's_relaxation_energy_eV": 0.74, "change_in_a_larger_supercell_eV": 0.04}]}}}}, "HSE06": {"method": {"name": "HSE06 supercell at one k-point, with the atoms relaxed from where r²SCAN left them after a search in PBEsol, and also from where the other hybrid did, and corrected for its size, with r²SCAN's changes of energy in a larger supercell of 168 atoms", "program": "Our DFT code, after the semilocal runs in VASP 6.6.1, with our own scripts for the search, the relaxations and the size correction", "known_error": "As it's run here, against 45 measured levels of 3d metals on a site (19 in Si or Ge), this method was 0.18 eV off on average, or 16% of the gap (101% at worst), where guessing mid-gap is 24% off. Any that it didn't find in the gap (7) count as at its edge. That missed our pass mark, since it often mistook the change from one guest to another. As it's run here, 30 levels of 3d metals were 0.18 eV from measured ones on average, or 21% of their mean depth. Any that it didn't find in the gap (5) count as at its edge. The tests of the method as it's run here weren't blind: the calculation, and our rules for which values count, were refined after results on those cases had been seen, though nothing was fitted to them."}, "values": {"host_band_gap_eV": 5.78, "stable_charges": [2, 1, 0, -1, -2, -4], "further_charges_may_be_stable": true, "transition_levels": [{"charges": "+2/+1", "above_valence_band_eV": 0.13, "below_conduction_band_eV": 5.65}, {"charges": "+1/0", "above_valence_band_eV": 1.66, "below_conduction_band_eV": 4.13}, {"charges": "0/-1", "above_valence_band_eV": 3.58, "below_conduction_band_eV": 2.21}, {"charges": "-1/-2", "above_valence_band_eV": 4.35, "below_conduction_band_eV": 1.43}, {"charges": "-2/-4", "above_valence_band_eV": 5.66, "below_conduction_band_eV": 0.12}]}}, "DD-RSH-CAM": {"method": {"name": "DD-RSH-CAM supercell at one k-point, with the atoms relaxed from where r²SCAN left them after a search in PBEsol, and also from where the other hybrid did, and from its own state with a further hole, and corrected for its size, with r²SCAN's changes of energy in a larger supercell of 168 atoms", "program": "Our DFT code, after the semilocal runs in VASP 6.6.1, with our own scripts for the search, the relaxations and the size correction", "known_error": "As it's run here, against 42 measured levels of 3d metals on a site (19 in Si or Ge), this method was 0.23 eV off on average, or 19% of the gap (89% at worst), where guessing mid-gap is 24% off. Any that it didn't find in the gap (7) count as at its edge. That missed our pass mark, since it often mistook the change from one guest to another. It gave no value for 3 more. As it's run here, 27 levels of 3d metals were 0.44 eV from measured ones on average, or 51% of their mean depth. We count that as a miss. Any that it didn't find in the gap (7) count as at its edge. It gave no value for 3 more, which may be the harder ones. The tests of the method as it's run here weren't blind: the calculation, and our rules for which values count, were refined after results on those cases had been seen, though nothing was fitted to them."}, "values": {"host_band_gap_eV": 7.46, "stable_charges": [2, 1, 0, -1, -2, -4], "transition_levels": [{"charges": "+2/+1", "above_valence_band_eV": 1.24, "below_conduction_band_eV": 6.21}, {"charges": "+1/0", "above_valence_band_eV": 2.57, "below_conduction_band_eV": 4.88}, {"charges": "0/-1", "above_valence_band_eV": 3.94, "below_conduction_band_eV": 3.52}, {"charges": "-1/-2", "above_valence_band_eV": 5.97, "below_conduction_band_eV": 1.48}, {"charges": "-2/-4", "above_valence_band_eV": 6.68, "below_conduction_band_eV": 0.78}]}}}, "formation_energy_from_the_elements_in_mid_gap": {"about": "The guest comes from its element at 0 K, and any atom that it replaces returns to its own, so no compound limits their chemical potentials. The Fermi level is in the middle of HSE06's gap, and each method has its own lowest charge there. The elements have r²SCAN's structures and magnetic orders in each method, but for weak moments and moves worth under 0.05 eV, and any change that r²SCAN found in a larger supercell is added in each, unless the notes on HSE06 say otherwise. Unless it's noted otherwise, the r²SCAN and rev-vdW-DF2 values are VASP's, shifted by our DFT code's difference from it on single points in r²SCAN. The HSE06 value comes from the same code and supercells as its levels, with no dispersion forces. The rev-vdW-DF2 value comes from single points in VASP on r²SCAN's structures and spins, at each charge within 0.5 eV of the lowest in r²SCAN. HSE06's and rev-vdW-DF2's formation energies haven't been checked against measurements. HSE06's value rests on elemental Cr, and a hybrid is poorly suited to a magnetic metal.", "r²SCAN": {"program": "VASP, shifted towards our DFT code", "charge": 0, "energy_eV": 2.35}, "HSE06": {"program": "our DFT code", "charge": 0, "energy_eV": 2.6, "by_charge_with_fermi_level_at_valence_band_top_eV": {"+2": 0.82, "+1": 0.95, "0": 2.6, "−1": 6.18, "−2": 10.53, "−4": 21.86}}, "rev-vdW-DF2": {"program": "VASP, shifted towards our DFT code", "charge": 0, "energy_eV": 2.27}, "agreement": {"on_the_sign": "they agree", "spread_eV": 0.33, "spread_as_percent_of_the_mean_size": 14}}, "explaining_quantities": {"about": "These are for the first supercell, and the charges that came out stable, except those whose energy is only an estimate. Each functional relaxes from the last one's structure, and stops once it's predicted to gain under 8 meV more (16 in r²SCAN, after its first step), so distances may be a few hundredths of an Å off its own minimum, or still the last one's. One k-point can split bonds that should be equal, by as much as 6% for a soft centre in a narrow gap, and so a splitting of that size doesn't show a real distortion. A guest's move off its site may be false too. Orbitals are Kohn–Sham ones at the supercell's one k-point, which misses the band edges, and count from that functional's own valence-band top with no correction for the cell's charge, so they aren't transition levels. The nearest atoms needn't all be bonded.", "host_band_edges_on_r²SCAN's_structure_with_the_mean_potentials_aligned": {"r²SCAN": {"valence_band_top_eV": 0.0, "conduction_band_bottom_eV": 4.94}, "HSE06": {"valence_band_top_eV": -0.61, "conduction_band_bottom_eV": 5.17}}, "host_static_permittivity_in_r²SCAN_principal_values": [5.0, 5.1, 8.9], "r²SCAN": {"moments_and_shares": "within VASP's atomic spheres", "nearest_atoms_of_the_replaced_atom_Å": {"N": [1.21, 1.21]}, "by_charge": {"+2": {"nearest_atoms_Å": {"N": [1.6, 1.64]}, "guest_off_its_site_Å": 1.15, "largest_move_of_a_host_atom_Å": 1.02, "the_cell's_moment_μB": 0, "highest_filled_orbital": {"eV": -0.05, "percent_on_the_guest": 0}, "lowest_empty_orbital": {"eV": 1.01, "percent_on_the_guest": 73}}, "+1": {"nearest_atoms_Å": {"N": [1.62, 1.66]}, "guest_off_its_site_Å": 1.05, "largest_move_of_a_host_atom_Å": 0.94, "the_cell's_moment_μB": 1, "moment_on_the_guest_μB": 1.12, "highest_filled_orbital": {"eV": 0.58, "percent_on_the_guest": 57}, "lowest_empty_orbital": {"eV": 2.37, "percent_on_the_guest": 73}}, "0": {"nearest_atoms_Å": {"N": [1.66, 1.67]}, "guest_off_its_site_Å": 0.95, "largest_move_of_a_host_atom_Å": 0.66, "the_cell's_moment_μB": 2, "moment_on_the_guest_μB": 1.92, "highest_filled_orbital": {"eV": 1.26, "percent_on_the_guest": 67}, "lowest_empty_orbital": {"eV": 2.97, "percent_on_the_guest": 69}}, "-1": {"is_settled": false, "nearest_atoms_Å": {"N": [1.65, 1.68], "C": [1.99]}, "guest_off_its_site_Å": 1.15, "largest_move_of_a_host_atom_Å": 0.69, "the_cell's_moment_μB": 1, "moment_on_the_guest_μB": 1.04, "highest_filled_orbital": {"eV": 1.62, "percent_on_the_guest": 32}, "lowest_empty_orbital": {"eV": 3.08, "percent_on_the_guest": 68}}, "-2": {"nearest_atoms_Å": {"N": [1.7, 1.73], "C": [1.99]}, "guest_off_its_site_Å": 1.16, "largest_move_of_a_host_atom_Å": 0.62, "the_cell's_moment_μB": 2, "moment_on_the_guest_μB": 1.86, "highest_filled_orbital": {"eV": 2.68, "percent_on_the_guest": 59}, "lowest_empty_orbital": {"eV": 3.93, "percent_on_the_guest": 69}}, "-3": {"nearest_atoms_Å": {"N": [1.67, 1.69]}, "guest_off_its_site_Å": 1.23, "largest_move_of_a_host_atom_Å": 0.75, "the_cell's_moment_μB": 1, "moment_on_the_guest_μB": 0.96, "highest_filled_orbital": {"eV": 2.37, "percent_on_the_guest": 53}, "lowest_empty_orbital": {"eV": 3.76, "percent_on_the_guest": 73}}}}, "HSE06": {"moments_and_shares": "Hirshfeld's and Voronoi's, in our DFT code", "nearest_atoms_of_the_replaced_atom_Å": {"N": [1.2, 1.2]}, "by_charge": {"+2": {"nearest_atoms_Å": {"N": [1.58, 1.61]}, "guest_off_its_site_Å": 1.15, "largest_move_of_a_host_atom_Å": 1.02, "the_cell's_moment_μB": 0, "highest_filled_orbital": {"eV": -0.05, "percent_on_the_guest": 0}, "lowest_empty_orbital": {"eV": 2.12, "percent_on_the_guest": 62}}, "+1": {"nearest_atoms_Å": {"N": [1.6, 1.65]}, "guest_off_its_site_Å": 1.03, "largest_move_of_a_host_atom_Å": 0.92, "the_cell's_moment_μB": 1, "moment_on_the_guest_μB": 1.39, "highest_filled_orbital": {"eV": 0.27, "percent_on_the_guest": 20}, "lowest_empty_orbital": {"eV": 3.34, "percent_on_the_guest": 53}}, "0": {"nearest_atoms_Å": {"N": [1.64, 1.66]}, "guest_off_its_site_Å": 0.95, "largest_move_of_a_host_atom_Å": 0.66, "the_cell's_moment_μB": 2, "moment_on_the_guest_μB": 2.22, "highest_filled_orbital": {"eV": 1.0, "percent_on_the_guest": 32}, "lowest_empty_orbital": {"eV": 4.18, "percent_on_the_guest": 52}}, "-1": {"nearest_atoms_Å": {"N": [1.68, 1.71]}, "guest_off_its_site_Å": 0.84, "largest_move_of_a_host_atom_Å": 0.54, "the_cell's_moment_μB": 3, "moment_on_the_guest_μB": 3.0, "highest_filled_orbital": {"eV": 2.41, "percent_on_the_guest": 51}, "lowest_empty_orbital": {"eV": 5.18, "percent_on_the_guest": 53}}, "-2": {"nearest_atoms_Å": {"N": [1.69, 1.72], "C": [1.98]}, "guest_off_its_site_Å": 1.15, "largest_move_of_a_host_atom_Å": 0.62, "the_cell's_moment_μB": 2, "moment_on_the_guest_μB": 2.17, "highest_filled_orbital": {"eV": 2.58, "percent_on_the_guest": 24}, "lowest_empty_orbital": {"eV": 5.05, "percent_on_the_guest": 51}}, "-4": {"nearest_atoms_Å": {"N": [1.74, 1.75], "C": [2.11, 2.12]}, "guest_off_its_site_Å": 1.27, "largest_move_of_a_host_atom_Å": 0.77, "the_cell's_moment_μB": 2, "moment_on_the_guest_μB": 1.95, "highest_filled_orbital": {"eV": 3.09, "percent_on_the_guest": 36}, "lowest_empty_orbital": {"eV": 5.82, "percent_on_the_guest": 23}}}}, "DD-RSH-CAM": {"moments_and_shares": "Hirshfeld's and Voronoi's, in our DFT code", "nearest_atoms_of_the_replaced_atom_Å": {"N": [1.19, 1.19]}, "by_charge": {"+2": {"nearest_atoms_Å": {"N": [1.79, 1.88]}, "guest_off_its_site_Å": 1.36, "largest_move_of_a_host_atom_Å": 0.6, "the_cell's_moment_μB": 0, "moment_on_the_guest_μB": 3.3, "highest_filled_orbital": {"eV": -0.08, "percent_on_the_guest": 0}, "lowest_empty_orbital": {"eV": 3.73, "percent_on_the_guest": 11}}, "+1": {"nearest_atoms_Å": {"N": [1.7, 1.77]}, "guest_off_its_site_Å": 1.08, "largest_move_of_a_host_atom_Å": 0.71, "the_cell's_moment_μB": 1, "moment_on_the_guest_μB": 2.77, "highest_filled_orbital": {"eV": 0.26, "percent_on_the_guest": 8}, "lowest_empty_orbital": {"eV": 4.61, "percent_on_the_guest": 13}}, "0": {"nearest_atoms_Å": {"N": [1.65, 1.7]}, "guest_off_its_site_Å": 1.03, "largest_move_of_a_host_atom_Å": 0.56, "the_cell's_moment_μB": 2, "moment_on_the_guest_μB": 2.82, "highest_filled_orbital": {"eV": 1.26, "percent_on_the_guest": 17}, "lowest_empty_orbital": {"eV": 5.41, "percent_on_the_guest": 33}}, "-1": {"nearest_atoms_Å": {"N": [1.71, 1.73]}, "guest_off_its_site_Å": 1.0, "largest_move_of_a_host_atom_Å": 0.53, "the_cell's_moment_μB": 3, "moment_on_the_guest_μB": 3.13, "highest_filled_orbital": {"eV": 2.1, "percent_on_the_guest": 26}, "lowest_empty_orbital": {"eV": 7.01, "percent_on_the_guest": 50}}, "-2": {"nearest_atoms_Å": {"N": [1.74, 1.77], "C": [2.03]}, "guest_off_its_site_Å": 1.18, "largest_move_of_a_host_atom_Å": 0.56, "the_cell's_moment_μB": 2, "moment_on_the_guest_μB": 2.88, "highest_filled_orbital": {"eV": 2.49, "percent_on_the_guest": 10}, "lowest_empty_orbital": {"eV": 6.24, "percent_on_the_guest": 27}}, "-4": {"nearest_atoms_Å": {"N": [1.74, 1.75], "C": [2.14, 2.15]}, "guest_off_its_site_Å": 1.23, "largest_move_of_a_host_atom_Å": 0.75, "the_cell's_moment_μB": 2, "moment_on_the_guest_μB": 2.29, "highest_filled_orbital": {"eV": 2.78, "percent_on_the_guest": 10}, "lowest_empty_orbital": {"eV": 7.54, "percent_on_the_guest": 31}}}}}, "structure": {"host": {"relaxed_in": "r²SCAN", "relaxed_by": "our DFT code", "cell": {"a": 5.467, "b": 13.926, "c": 4.85}, "sites": [["Si", "8b", 0.097, 0.2023, 0], ["C", "4a", 0, 0, 0.0491], ["N", "8b", 0.0282, 0.0856, 0.0553], ["N", "8b", 0.1257, 0.228, 0.6543]], "starting_structure": "a calculated one from the Materials Project"}, "defect_in_r²SCAN": {"supercell_vectors_Å": [[10.935, 0.0, 0.0], [5.467, -6.963, -7.274], [5.467, 6.963, -7.274]], "the_16_nearest_atoms_from_the_guest_by_charge_Å": {"+2": [["N", 1.2, -1.06, -0.02], ["N", 0.67, 1.5, -0.02], ["N", -1.0, -0.52, 1.72], ["N", -0.98, -0.61, -1.72], ["C", -1.5, 0.48, -2.11], ["C", -1.47, 0.56, 2.19], ["Si", 0.62, -2.74, -0.15], ["N", -0.91, -2.92, 0.59], ["Si", -1.04, -2.35, 2.19], ["N", -1.96, 1.54, -2.38], ["Si", 1.55, 3.12, -0.14], ["N", 0.4, -2.98, -1.81], ["N", -1.89, 1.6, 2.55], ["Si", -1.06, -2.38, -2.48], ["N", 0.41, -2.69, 3.03], ["N", 1.81, -3.64, 0.65]], "+1": [["N", 1.13, -1.16, 0.0], ["N", 0.65, 1.53, -0.03], ["N", -1.18, -0.62, 1.75], ["N", -1.11, -0.7, -1.78], ["C", -1.62, 0.4, -2.14], ["C", -1.62, 0.47, 2.2], ["Si", 0.54, -2.78, -0.15], ["N", -1.0, -3.0, 0.59], ["Si", 1.45, 3.08, -0.14], ["Si", -1.14, -2.39, 2.18], ["N", -2.06, 1.47, -2.38], ["N", 0.29, -3.04, -1.82], ["N", -2.0, 1.54, 2.54], ["Si", -1.16, -2.41, -2.49], ["N", 0.32, -2.75, 3.01], ["N", 1.71, -3.74, 0.63]], "0": [["N", 0.72, -1.29, -0.75], ["N", 0.4, 1.56, -0.45], ["N", -1.52, -0.82, 1.34], ["C", -2.12, 0.25, 1.56], ["Si", 0.07, -2.81, -1.02], ["Si", 1.03, 3.03, -0.96], ["Si", -1.58, -2.61, 1.37], ["N", -2.59, 1.32, 1.75], ["N", -1.49, -3.07, -0.28], ["C", 3.27, 0.2, 1.7], ["N", -0.12, -3.03, 2.17], ["N", -1.98, -1.02, -3.08], ["C", -2.16, 0.17, -3.16], ["N", 3.12, 1.4, 1.74], ["N", 3.43, -0.99, 1.73], ["N", 1.22, -3.88, -0.26]], "-1, not settled": [["N", 0.22, -1.13, -1.19], ["N", 0.76, 1.45, -0.38], ["C", -1.73, 0.26, 0.94], ["N", -1.32, -0.95, 1.29], ["Si", 0.02, -2.78, -1.26], ["N", -2.57, 1.1, 1.42], ["Si", -1.51, -2.65, 1.2], ["Si", 1.15, 2.9, -1.12], ["N", -1.46, -3.19, -0.45], ["C", 3.37, 0.14, 1.5], ["N", -0.07, -3.19, 1.99], ["N", 3.22, 1.34, 1.54], ["C", 0.59, 0.1, 3.81], ["N", 1.28, -3.69, -0.47], ["N", 3.52, -1.06, 1.53], ["C", -2.13, 0.07, -3.41]], "-2": [["N", 0.69, 1.45, -0.56], ["N", 0.59, -1.35, -0.91], ["C", -1.67, 0.22, 1.05], ["N", -1.52, -1.08, 1.24], ["Si", 0.1, -2.88, -1.2], ["N", -2.58, 1.03, 1.54], ["Si", 1.14, 2.91, -1.15], ["Si", -1.52, -2.72, 1.16], ["N", -1.43, -3.31, -0.47], ["C", 3.38, 0.09, 1.47], ["N", 3.21, 1.28, 1.48], ["C", 0.61, 0.03, 3.77], ["N", -0.06, -3.28, 1.96], ["Si", -2.66, 2.67, 1.22], ["C", -2.1, 0.02, -3.4], ["N", 0.52, -1.18, 3.81]], "-3": [["N", -0.91, -1.41, -0.01], ["N", -1.04, 1.33, 0.03], ["C", 1.18, 0.04, -1.75], ["C", 1.17, 0.04, 1.77], ["N", 1.36, 1.22, -2.31], ["N", 1.39, 1.22, 2.34], ["N", 1.75, -1.06, -2.21], ["Si", -0.7, 2.93, -0.23], ["N", 1.59, -1.07, 2.34], ["Si", -1.69, -2.84, -0.21], ["N", 0.78, 3.41, 0.52], ["Si", 0.97, 2.8, 2.15], ["N", -0.54, 3.32, -1.92], ["N", 2.18, -3.19, 0.52], ["Si", 0.97, 2.78, -2.6], ["Si", 1.98, -2.65, 2.16]]}}}, "notes": {"on all the methods": ["Charges from +2 to −4 were calculated, in a supercell of 84 atoms whose images lie 10.9 Å apart. There, at one mean-value k-point, away from Γ, VASP relaxed 142 defect structures with PBEsol, and then, with r²SCAN, the best at each charge that the defect held. A relaxation stops, often at its first step in the second functional, once it is predicted to gain under 4 meV more in the first or 8 meV in the second (16 after its first step), and that gain is counted. One that runs out of steps may have up to 50 meV left. The size correction (after Kumagai and Oba) uses a static permittivity of 5.0 to 8.9 by axis. Of the structures in PBEsol, 84 began from random distortions, at charges of +2, +1, 0, −1, −2, −3 and −4. Where PBEsol left other forms near the best there, the lowest few were relaxed in r²SCAN too. Last, 16 in PBEsol began from the best structure of a nearby charge. That stage found no clearly lower state that is counted. Since the first supercell's size can decide between close structures, one more of them, at a charge of −2, was relaxed in r²SCAN in a larger one too. No clearly lower state came of that.", "Only the nearest neighbours are listed, so longer bonds may be left out.", "Every value leaves out spin–orbit coupling, which in r²SCAN hardly changes the host's gap.", "The host was relaxed with its symmetry kept. On a coarser k-mesh that both codes took, VASP's gap with the supercell's PAW files differs from our DFT code's in HSE06 by +0.001 eV (+0.0%), and in DD-RSH-CAM by +0.026 eV (+0.4%).", "DD-RSH-CAM's share of exact exchange comes from the electronic permittivity in r²SCAN, and wasn't made self-consistent. Fitted to the screening in the random-phase approximation on r²SCAN's bands, its inverse range is 1.31 Å⁻¹.", "The search can still miss a lower structure. In 91 settled defects of a random sample, twelve further random starting structures at each charge that they held lowered the least energy at some Fermi level by over 0.1 eV in 11, in r²SCAN's first supercell. The median of those falls was 0.4 eV (17% of the gap), and the largest 1.9 eV. Counting unstable charges too, 27 of 424 states fell by over 0.1 eV. This record's values include no such further random structures.", "To scale any error here, 0.1 eV is 1.7% of this crystal's gap in HSE06. The tests and other runs of ours that the methods' notes cite mostly used earlier builds of the programs."], "on r²SCAN": ["Aligned by the mean electrostatic potential, HSE06's valence-band top lies 0.61 eV below r²SCAN's, and its conduction-band bottom 0.23 eV above r²SCAN's, whose gap is 4.94 eV with the supercell's settings. Unless it is said below, a deep level stays put while those edges move, so its depth changes by that edge's shift.", "With r²SCAN, VASP also relaxed the states that are stable or nearly so in a larger supercell, of 168 atoms whose images lie 13.9 Å apart, and corrected them likewise. That changed their energies by −0.25 eV at +2, −0.21 eV at +1, −0.04 eV at 0, −0.03 eV at −1, 0.00 eV at −2, +0.02 eV at −3 and +0.01 eV at −4. The results include those changes, while the structures and the relaxation that follows a capture are the first cell's. Any other charge takes the change of the nearest one that was repeated. Counting from the valence-band top, the first cell alone gave (+2/+1) at 0.54 eV; (+1/0) at 1.84 eV; (0/−1) at 3.66 eV; (−1/−2) at 4.17 eV; (−2/−3) at 5.18 eV. A still larger cell might move (+1/0) by up to as much again, either way.", "At a charge of +2, it has 2 N at 1.60 to 1.64 Å, where C had 2 N at 1.20 Å, and lies 1.2 Å off the site, and 2 N atoms have moved 0.8 to 1.0 Å towards the defect's site. At a charge of +1, with one unpaired electron and 80% of the atoms' spin on one Cr, it has 2 N at 1.62 to 1.66 Å, where C had 2 N at 1.20 Å, and lies 1.0 Å off the site, and 2 N atoms have moved 0.7 to 0.9 Å towards the defect's site. At a charge of 0, with two unpaired electrons and 84% of the atoms' spin on one Cr, it has 2 N at 1.66 Å, where C had 2 N at 1.20 Å, and lies 0.9 Å off the site. At a charge of −1, with one unpaired electron and 80% of the atoms' spin on one Cr, it has 2 N at 1.65 to 1.68 Å and 1 C at 1.99 Å, where C had 2 N at 1.20 Å, and lies 1.2 Å off the site. At a charge of −2, with two unpaired electrons and 84% of the atoms' spin on one Cr, it has 2 N at 1.70 to 1.73 Å and 1 C at 1.99 Å, where C had 2 N at 1.20 Å, and lies 1.2 Å off the site.", "By these energies the crystal can't form from N₂ at 1000 K and 1 bar (−1.03 eV for N), so, of the growths that its competing phases allow, the one that needs the least of that gas is taken, whether or not it is the best. These energies put the crystal 82 meV per atom above its competing phases of other formulas, so it is taken as level with them, which narrows the chemical potentials' range or fixes them.", "At a charge of −1 the defect can capture a hole from the valence-band top, which frees 3.67 eV. The atoms then move, by 5.0 amu^½ Å in mass-weighted distance, and give 1.83 eV to phonons, so the emission peaks at 1.84 eV. Of that relaxation, 0.25 eV is the correction for the cell's size, mostly for the ions' polarisation beyond it. The motion and its forces are only those within the cell. By the forces that set off that motion, the phonons' mean energy is 68 meV, and so the Huang–Rhys factor is 27. That makes the band 0.83 eV wide at half its height in the cold, and 0.89 eV at 300 K. The two states' parabolas cross 0.46 eV up, which is the classical barrier to capture without light. Any error in HSE06's gap passes into these energies. Stiff modes rule the phonons' mean energy, so the Huang–Rhys factor is a lower bound. This isn't the light of a transition within Cr's own d or f shells, which wasn't calculated. The hole is taken from its band's edge, though by this method it first traps itself in this crystal, by 0.30 eV, which would lower the zero-phonon line by as much. In our tests of an earlier version of this method in GaN, emission peaks were 0.15 to 0.9 eV too low, or 4 to 26% of its gap.", "Where Cr has a partly filled d or f shell, its levels are less sure, since r²SCAN misplaces such a shell. The spin isn't settled, since in the first supercell, with three unpaired electrons the charge of −1 lies only about 0.06 eV higher than with one.", "With the Fermi level less than 0.05 eV below the conduction-band bottom its energy is below zero, so it would form until it had pushed the Fermi level back. No growth is in equilibrium with so unstable a crystal. ", "The supercell's shape and volume were held, and the strain around this Cr reaches its images, so the formation energies may be too high or too low.", "The size correction reaches 4.1 eV in the first supercell, so the energy at a charge of −3 and −4 is less sure. The level (+2/+1) lies inside r²SCAN's own valence band, and would leave the gap if it moved with that edge to HSE06's. By this method, the last electron at a charge of −3 is bound hardly more deeply, if at all, than one that traps itself in the perfect crystal, which gains 1.38 eV with its self-interaction avoided. So it may belong or pass to the host, and that charge may not be stable. Its structure at a charge of −3 isn't described here, and may differ by bonds that are broken or made. HSE06 often makes so wide a gap too narrow, by a few tenths of an eV or, in the widest, by over 2 eV, so levels may lie further from one edge or both than is given, and one just inside the true gap may be missed. The edges' error also passes into the formation energies of charged states, and of those with a shallow or localised carrier.", "The chemical potentials rest on energies at 0 K in r²SCAN, by our DFT code, of the elements, the host and any competing phases, each relaxed within its symmetry and searched for lower magnetic states in small cells. Those phases were picked from lists of known and predicted crystals by earlier calculations and learned potentials' estimates, so one may have been missed. Unmeasured cells that seem to be only the host with a little of the guest weren't counted.", "The formation energy depends only on the difference between the two chemical potentials, and other pairs may give the same."], "on HSE06": ["Our DFT code then relaxed the perfect cell and 13 of the defect's structures in HSE06, on the same lattice. The perfect cell's atoms moved by up to 0.01 Å, which gained 0.07 eV, and the defect's structures were given the same moves beforehand. The valence-band top and the gap of 5.78 eV are HSE06's by our DFT code for the crystal's own cell, whose atoms were relaxed likewise, but on a k-mesh and with its symmetry kept. That widened the gap by 0.01 eV.", "At each structure's end our DFT code searched for a lower electronic state, with the net spin free. The atoms were held in that search, so it can miss a state that is lower only once they have moved. For the states that count it found none more than 0.03 eV lower.", "At a charge of +2 the defect was also relaxed from the structure and spin that it first had in DD-RSH-CAM, which gave no clearly lower state that it holds tightly. At a charge of +1 the defect was also relaxed from the structure and spin that it first had in DD-RSH-CAM, which gave no clearly lower state that it holds tightly. At a charge of 0 the defect was also relaxed from the structure and spin that it first had in DD-RSH-CAM, which gave no clearly lower state that it holds tightly. At a charge of −1 the defect was also relaxed from the structure and spin that it first had in DD-RSH-CAM, which gave no clearly lower state that it holds tightly.", "With r²SCAN, VASP also relaxed the states that are stable or nearly so in a larger supercell, of 168 atoms whose images lie 13.9 Å apart, and corrected them likewise. That changed their energies by −0.25 eV at +2, −0.21 eV at +1, −0.04 eV at 0, −0.03 eV at −1, 0.00 eV at −2, +0.02 eV at −3 and +0.01 eV at −4. HSE06 wasn't run in that cell, and its energies at those charges are given the same changes. A still larger cell might move a level by up to as much again, either way. Any other charge takes the change of the nearest one that was repeated.", "It takes more than one electron at once, but there the charge −3 lies 0.00 eV higher, so near that a negative U isn't shown.", "Counting from the valence-band top, the study from r²SCAN's energies, in HSE06's gap of 5.77 eV on r²SCAN's structure, has (+2/+1) at 0.58 eV; (+1/0) at 2.01 eV; (0/−1) at 3.67 eV; (−1/−2) at 4.20 eV; (−2/−3) at 5.20 eV.", "At a charge of +2, it has 2 N at 1.58 to 1.61 Å, where C had 2 N at 1.20 Å, and lies 1.2 Å off the site, and 2 N atoms have moved 0.8 to 1.0 Å towards the defect's site. At a charge of +1, with one unpaired electron and 73% of the atoms' spin on one Cr, it has 2 N at 1.60 to 1.65 Å, where C had 2 N at 1.20 Å, and lies 1.0 Å off the site, and 2 N atoms have moved 0.7 to 0.9 Å towards the defect's site. At a charge of 0, with two unpaired electrons and 85% of the atoms' spin on one Cr, it has 2 N at 1.65 Å, where C had 2 N at 1.20 Å, and lies 0.9 Å off the site. At a charge of −1, with three unpaired electrons and 88% of the atoms' spin on one Cr, it has 2 N at 1.70 Å, where C had 2 N at 1.20 Å, and lies 0.8 Å off the site. At a charge of −2, with two unpaired electrons and 86% of the atoms' spin on one Cr, it has 2 N at 1.69 to 1.72 Å and 1 C at 1.98 Å, where C had 2 N at 1.20 Å, and lies 1.1 Å off the site.", "The defect's own relaxation in HSE06 gained 0.05 eV at +2, 0.02 eV at +1, 0.02 eV at 0, 0.26 eV at −1, 0.02 eV at −2, 0.02 eV at −3 and 0.02 eV at −4.", "Of that relaxation, 0.27 eV is the correction for the cell's size, mostly for the ions' polarisation beyond it. The motion and its forces are only those within the cell. By the forces that set off that motion, the phonons' mean energy is 80 meV, and so the Huang–Rhys factor is 14. That makes the band 0.69 eV wide at half its height in the cold, and 0.73 eV at 300 K. The two states' parabolas cross 1.4 eV up, which is the classical barrier to capture without light. Any error in HSE06's gap passes into these energies. Stiff modes rule the phonons' mean energy, so the Huang–Rhys factor is a lower bound. This isn't the light of a transition within Cr's own d or f shells, which wasn't calculated. This hybrid's light, as it's calculated here, wasn't checked against measurement.", "Where Cr has a partly filled d or f shell, its levels are less sure, since its starting structures and spins come from semilocal functionals, and a hybrid too can misplace such a shell. That near the valence-band top, and at so high a charge, (+2/+1) may not lie in the gap at all, given the error of the correction for the cell's size. That near the conduction-band bottom, and at so high a charge, (−2/−4) may not lie in the gap at all, given the error of the correction for the cell's size.", "In the study in r²SCAN, the last electron at a charge of −4 is bound hardly more deeply, if at all, than one that traps itself in the perfect crystal, which gains 1.38 eV with its self-interaction avoided. So it may belong or pass to the host, and that charge may not be stable. HSE06 often makes so wide a gap too narrow, by a few tenths of an eV or, in the widest, by over 2 eV, so levels may lie further from one edge or both than is given, and one just inside the true gap may be missed."], "on DD-RSH-CAM": ["Our DFT code then relaxed the perfect cell and 15 of the defect's structures in DD-RSH-CAM, on the same lattice. The perfect cell's atoms moved by up to 0.05 Å, which gained 0.36 eV, and the defect's structures were given the same moves beforehand. The valence-band top and the gap of 7.46 eV are DD-RSH-CAM's by our DFT code for the crystal's own cell, whose atoms were relaxed likewise, but on a k-mesh and with its symmetry kept. That widened the gap by 0.04 eV. DD-RSH-CAM's share of exact exchange falls from 100% at short range to 30% at long range, which is the inverse of the crystal's electronic permittivity, and is half way between at 0.4 Å.", "At each structure's end our DFT code searched for a lower electronic state, with the net spin free. The atoms were held in that search, so it can miss a state that is lower only once they have moved. At a charge of +2 the state that counts is that search's, with opposed moments and no net spin, and lies 2.26 eV below the state with no net spin from which the search began, which is part of its gain on relaxing.", "At a charge of +2 the defect was also relaxed from the structure and spin that it first had in HSE06, which gave no clearly lower state that it holds tightly. At a charge of +1 the defect was also relaxed from the structure and spin that it first had in HSE06, which gave no clearly lower state that it holds tightly. At a charge of 0 the defect was also relaxed from the structure and spin that it first had in HSE06, which gave no clearly lower state that it holds tightly. At a charge of −1 the defect was also relaxed from the structure and spin that it first had in HSE06, which gave no clearly lower state that it holds tightly. At a charge of −3 the defect was also relaxed from the structure and spin that it first had in HSE06, which gave no clearly lower state that it holds tightly. At a charge of −1 the defect was also relaxed from this hybrid's state at a charge of −2, with a further hole put on another N nearby, which gave no clearly lower state with that hole trapped.", "With r²SCAN, VASP also relaxed the states that are stable or nearly so in a larger supercell, of 168 atoms whose images lie 13.9 Å apart, and corrected them likewise. That changed their energies by −0.25 eV at +2, −0.21 eV at +1, −0.04 eV at 0, −0.03 eV at −1, 0.00 eV at −2, +0.02 eV at −3 and +0.01 eV at −4. DD-RSH-CAM wasn't run in that cell, and its energies at those charges are given the same changes. A still larger cell might move a level by up to as much again, either way. Any other charge takes the change of the nearest one that was repeated.", "It takes more than one electron at once (negative U), and there the charge −3 lies 0.50 eV higher.", "Counting from the valence-band top, the study from r²SCAN's energies, in HSE06's gap of 5.8 eV, has (+2/+1) at 0.58 eV; (+1/0) at 2.01 eV; (0/−1) at 3.67 eV; (−1/−2) at 4.20 eV; (−2/−3) at 5.20 eV. That puts (+2/+1) 5.19 eV, (+1/0) 3.76 eV, (0/−1) 2.10 eV, (−1/−2) 1.58 eV and (−2/−3) 0.57 eV below HSE06's conduction-band bottom.", "At a charge of +2, it has 2 N at 1.79 to 1.88 Å, where C had 2 N at 1.19 Å, and lies 1.4 Å off the site. At a charge of +1, with one unpaired electron and 60% of the atoms' spin on one Cr, it has 2 N at 1.70 to 1.77 Å, where C had 2 N at 1.19 Å, and lies 1.1 Å off the site, and 2 N atoms have moved 0.6 to 0.7 Å towards the defect's site. At a charge of 0, with two unpaired electrons and 74% of the atoms' spin on one Cr, it has 2 N at 1.65 to 1.70 Å, where C had 2 N at 1.19 Å, and lies 1.0 Å off the site. At a charge of −1, with three unpaired electrons and 87% of the atoms' spin on one Cr, it has 2 N at 1.72 Å, where C had 2 N at 1.19 Å, and lies 1.0 Å off the site. At a charge of −2, with two unpaired electrons and 75% of the atoms' spin on one Cr, it has 2 N at 1.74 to 1.77 Å and 1 C at 2.03 Å, where C had 2 N at 1.19 Å, and lies 1.2 Å off the site.", "Of that relaxation, 0.27 eV is the correction for the cell's size, mostly for the ions' polarisation beyond it. The motion and its forces are only those within the cell. By the forces that set off that motion, the phonons' mean energy is 94 meV, and so the Huang–Rhys factor is 7.8. That makes the band 0.62 eV wide at half its height in the cold, and 0.63 eV at 300 K. The two states' parabolas cross 3.5 eV up, which is the classical barrier to capture without light. Any error in DD-RSH-CAM's gap passes into these energies. Stiff modes rule the phonons' mean energy, so the Huang–Rhys factor is a lower bound. This isn't the light of a transition within Cr's own d or f shells, which wasn't calculated. This hybrid's light, as it's calculated here, wasn't checked against measurement.", "Where Cr has a partly filled d or f shell, its levels are less sure, since its starting structures and spins come from semilocal functionals, and a hybrid too can misplace such a shell.", "In the study in r²SCAN, the last electron at a charge of −4 is bound hardly more deeply, if at all, than one that traps itself in the perfect crystal, which gains 1.38 eV with its self-interaction avoided. So it may belong or pass to the host, and that charge may not be stable.", "The search can miss holes that are trapped on separate anions, and the hybrid was given a further start for them only where its notes say so, on one choice of atoms. So a state with several holes may lie lower than any here, by some tenths of an eV or more, which would move or add levels on the valence band's side."]}, "run_times": ["HSE06 single point, with a search for lower states, in our DFT code, 2 runs (84 atoms): 262 to 272 s each on 8 vCPUs (AMD EPYC).", "HSE06 relaxation, with a search for lower states, in our DFT code, 14 runs (84 atoms): 236 to 1,940 s each on 8 vCPUs (AMD EPYC, Intel Xeon).", "HSE06 band edges of the host in our DFT code (14 atoms): 15 s on 16 vCPUs (AMD EPYC).", "HSE06 relaxation of the host's own cell in our DFT code (14 atoms): 46 s on 8 vCPUs (Intel Xeon).", "HSE06 band edges of the host in our DFT code (14 atoms): 40 s on 8 vCPUs (AMD EPYC).", "DD-RSH-CAM single point, with a search for lower states, in our DFT code, 2 runs (84 atoms): 283 to 1,955 s each on 8 vCPUs (AMD EPYC, Intel Xeon).", "DD-RSH-CAM relaxation, with a search for lower states, in our DFT code, 17 runs (84 atoms): 471 to 13,879 s each on 8 vCPUs (AMD EPYC, Intel Xeon).", "DD-RSH-CAM band edges of the host in our DFT code (14 atoms): 22 s on 16 vCPUs (AMD EPYC).", "DD-RSH-CAM relaxation of the host's own cell in our DFT code (14 atoms): 86 s on 8 vCPUs (AMD EPYC).", "DD-RSH-CAM band edges of the host in our DFT code (14 atoms): 120 s on 8 vCPUs (Intel Xeon).", "HSE06 single point of a reference in our DFT code, 2 runs (2 to 4 atoms): 26 to 151 s each on 8 vCPUs (AMD EPYC, Intel Xeon).", "r²SCAN single point, with a search for lower states, in our DFT code, 7 runs (84 atoms): 35 to 284 s each on 8 vCPUs (AMD EPYC, Intel Xeon).", "r²SCAN single point of a reference in our DFT code, 2 runs (2 to 4 atoms): 4 to 21 s each on 8 vCPUs (AMD EPYC, Intel Xeon).", "G₀W₀ of the host in our DFT code (14 atoms): 20 s on 16 vCPUs (Intel Xeon).", "G₀W₀ of a doped supercell in our DFT code (84 atoms): 129 s on 16 vCPUs (Intel Xeon)."]}